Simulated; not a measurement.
{"material": "amorphous SiO₂/largely crystalline HfO₂ with an oxide layer of 50% Ba and 50% V", "family": "dipole layers between amorphous silica and largely crystalline hafnia", "design": {"dopant": "Ba", "codopant": "V", "share": 50}, "added_cations_1e14_per_cm2": {"Ba": 3.63, "V": 3.63}, "method": "Learned potentials made this structure. NEP89 quenched the two films, and PET-MAD relaxed them, and then, with every mass set to 25 u, melted the middle of the stack at 5000 K, held it at 3200 K for 4.5 ps, cooled it to 1400 K in 9 ps and then to 100 K, and relaxed it. r²SCAN at 500 eV (PAW, Γ point, dipole correction) then relaxed it for up to 12 steps, towards 0.12 eV/Å. Atoms tagged 0 stayed where the potentials put them, and those tagged 2 moved as one body. The undoped stacks' and crystalline oxides' values were calculated beforehand in the DFT code, with the same PAW files. A threshold shift is the vacuum step of a blank, which is the same stack with a layer of HfO₂, less this stack's.", "check_against_measurements": "This method missed its check: for six elements, differences between mean shifts were 0.32 V off, where 0.25 was allowed and predicting no change gives 0.44. That supports a large change's direction, and not its size. The other quantities are unchecked. No measured shift was compared for Ba. No measured shift was compared for V.", "limits": "There is no silicon channel, gate metal or fixed charge, and the layer was put at the interface by hand. The potentials have no explicit long-range electrostatics. PET-MAD's energies favour large dipoles more than r²SCAN's do, so it probably exaggerates differences between layers. The slab's free faces can set its gap. The melt's height is fixed by an assumed volume for each oxide, which the added thickness mostly repeats.", "note": "This is one small glass. Its step scatters from glass to glass by 0.6 to 1.2 V, depending on the layer, so only the mean of many is a prediction. A state's shares are as the DFT code divides it among the atoms, and another division would give other shares.", "zero_of_the_shifts": "The blank only adds HfO₂ to HfO₂, which should shift nothing, yet its vacuum step lies 0.26 ± 0.05 V from that of the stack with no layer, for an unknown cause. So the zero of these shifts is unsure by about that much, and those from the blank were mostly more negative than the measured ones.", "threshold_shift_of_all_cells_V": {"mean": -0.621, "standard_error": 0.083, "cells": 127, "mean_from_the_stack_with_no_layer": -0.362}, "r2SCAN": {"vacuum_step_hafnia_less_silica_eV": -0.697, "slab_gap_eV": 2.107, "highest_filled_state_shares": {"Si": 0.04, "O": 0.95, "Hf": 0.0, "V": 0.0, "Ba": 0.02}, "lowest_empty_state_shares": {"Si": 0.01, "O": 0.26, "Hf": 0.01, "V": 0.72, "Ba": 0.0}, "threshold_shift_V": -0.721, "largest_force_left_eV_per_angstrom": 0.108, "dopants": {"Ba": {"effective_coordination_number": 5.64, "oxygen_bond_angstrom": 2.741, "share_of_its_oxygens_on_Si": 0.63, "share_of_its_oxygens_on_Hf": 0.21}, "V": {"effective_coordination_number": 3.9, "oxygen_bond_angstrom": 1.721, "share_of_its_oxygens_on_Si": 0.27, "share_of_its_oxygens_on_Hf": 0.47}}, "Si_O_Si_bridges": 43, "oxygens_on_one_Si": 10, "O_O_bonds": 0}, "structure_from_the_learned_potentials": {"cell_angstrom": [10.5, 10.5, 30.0], "elements": "Si O O Si Si Si Si O O Si Si O Si O O O O O O Si O O Si O O O O Si O Si O Si O O O O O O Si O O O Si O Si O Si Si O Si O Si Si O O Si O O O O O O O Si O Si O O O O O O O O O Hf Hf Hf O O O Hf O Hf O Hf O Hf Hf Hf O O O Hf O O Hf Hf O O Hf Hf O O O Hf O O Hf O O Hf O O O O O Hf Hf O O Hf O O Hf O O Hf Hf O O O O O O O O O O O Hf O O O V V O O Ba O O O Ba V V O O O O O Ba Ba O O O O", "tags": "0001100000110101011101100110010111110111010011111000110111100100101010101212122222122221221121121121212111221112112121221122122221112112112111221111111111111111111111", "positions_angstrom": [[0.76, 0.581, 6.058], [4.452, 4.374, 8.224], [8.65, 3.185, 6.947], [4.941, 6.293, 15.99], [9.641, 4.247, 10.761], [4.683, 7.5, 6.757], [5.706, 1.906, 6.15], [0.191, 9.733, 6.765], [2.17, 0.05, 5.405], [8.631, 1.666, 6.358], [8.585, 7.119, 10.811], [4.265, 7.494, 10.691], [9.533, 9.768, 7.907], [2.407, 4.619, 13.126], [4.379, 6.017, 6.144], [3.362, 3.885, 10.869], [1.183, 1.844, 6.983], [3.127, 7.272, 12.978], [8.833, 3.02, 11.467], [9.014, 2.777, 13.148], [5.341, 3.475, 5.886], [5.546, 10.286, 9.836], [6.069, 8.769, 14.44], [3.704, 10.429, 7.66], [3.813, 7.754, 8.113], [3.772, 1.318, 9.879], [8.986, 5.616, 11.334], [9.352, 4.511, 7.551], [2.787, 3.875, 6.247], [2.854, 5.964, 13.92], [4.206, 8.718, 5.767], [2.068, 3.651, 11.86], [10.26, 10.023, 9.341], [7.516, 9.41, 14.403], [5.356, 1.2, 12.166], [5.644, 5.294, 17.009], [7.197, 1.58, 5.608], [8.025, 7.917, 12.039], [3.19, 4.378, 9.323], [2.04, 6.872, 18.939], [8.646, 0.603, 7.6], [4.215, 5.482, 14.715], [1.56, 3.396, 7.194], [2.054, 3.38, 8.74], [3.137, 7.415, 9.523], [1.699, 6.498, 14.938], [0.553, 9.075, 10.407], [4.112, 8.247, 12.123], [1.956, 8.484, 9.847], [7.62, 7.162, 7.906], [9.89, 1.242, 5.365], [4.726, 0.668, 8.69], [4.514, 0.445, 11.076], [9.982, 1.386, 13.074], [8.622, 8.436, 7.903], [0.97, 0.817, 12.782], [7.544, 6.938, 9.529], [3.599, 9.759, 11.75], [10.085, 7.783, 10.525], [9.582, 4.357, 9.147], [0.354, 4.46, 6.916], [0.749, 10.035, 11.739], [4.675, 0.869, 5.431], [4.265, 4.461, 6.6], [7.689, 2.154, 13.811], [3.661, 10.243, 6.035], [2.598, 5.894, 9.412], [8.454, 5.859, 7.322], [0.713, 4.154, 11.163], [5.608, 1.663, 7.767], [9.648, 4.06, 13.794], [6.298, 7.531, 7.019], [2.299, 5.106, 20.718], [6.55, 1.624, 24.633], [5.824, 1.233, 16.98], [5.111, 1.623, 23.107], [6.081, 1.654, 19.274], [10.367, 5.118, 23.103], [6.224, 10.372, 22.82], [8.994, 5.117, 24.571], [3.698, 6.878, 22.628], [10.362, 1.622, 23.104], [8.88, 8.303, 16.593], [5.109, 8.624, 23.113], [3.696, 10.376, 22.625], [7.697, 10.371, 24.205], [8.956, 3.362, 22.62], [3.446, 6.843, 20.523], [7.7, 6.87, 24.205], [7.7, 3.367, 24.203], [5.814, 8.966, 17.257], [8.694, 5.664, 16.525], [3.738, 8.628, 24.585], [0.88, 4.986, 19.236], [7.558, 8.575, 20.706], [8.95, 6.872, 22.621], [3.38, 10.385, 20.532], [8.684, 10.392, 20.48], [1.298, 8.623, 24.632], [10.071, 5.172, 20.924], [2.447, 6.872, 24.21], [8.637, 3.391, 20.443], [6.233, 3.371, 22.812], [10.087, 1.581, 20.909], [4.692, 10.404, 18.955], [3.422, 3.351, 20.505], [0.983, 3.37, 22.812], [6.555, 5.118, 24.633], [0.83, 1.616, 19.221], [5.053, 9.942, 15.056], [7.351, 6.98, 18.68], [2.449, 3.37, 24.206], [4.754, 3.332, 18.993], [1.042, 8.223, 17.079], [0.976, 6.872, 22.819], [4.827, 8.712, 20.98], [0.974, 10.373, 22.819], [8.669, 6.855, 20.565], [2.445, 10.374, 24.209], [8.99, 8.622, 24.576], [2.018, 3.319, 18.953], [6.036, 8.676, 19.323], [3.74, 1.623, 24.581], [3.705, 3.369, 22.624], [5.958, 5.02, 19.063], [6.225, 6.873, 22.822], [1.303, 5.12, 24.632], [10.361, 8.623, 23.105], [5.116, 5.12, 23.108], [0.762, 1.368, 16.945], [7.264, 10.419, 18.971], [9.97, 10.341, 18.926], [8.946, 10.373, 22.618], [4.826, 5.07, 20.918], [4.841, 1.599, 20.945], [6.55, 8.622, 24.635], [9.926, 6.85, 18.887], [7.518, 5.186, 20.527], [1.297, 1.626, 24.634], [2.89, 2.329, 15.503], [0.885, 8.676, 19.254], [2.282, 1.621, 20.753], [3.743, 5.121, 24.577], [8.99, 1.617, 24.578], [8.703, 6.953, 17.504], [2.021, 1.007, 15.842], [1.938, 2.059, 12.268], [1.961, 10.364, 19.028], [9.308, 6.508, 14.072], [1.503, 0.307, 14.241], [5.485, 8.468, 12.931], [1.095, 5.396, 17.19], [8.586, 0.392, 16.331], [4.901, 10.303, 16.803], [1.894, 6.82, 16.763], [10.022, 3.359, 19.002], [5.958, 7.334, 15.236], [4.901, 6.907, 19.152], [2.31, 8.594, 20.744], [3.652, 7.077, 16.649], [5.256, 2.66, 14.246], [7.73, 10.474, 11.969], [7.553, 1.652, 20.741], [7.245, 3.322, 18.867], [10.106, 8.58, 20.909], [3.114, 10.43, 16.693]]}, "structure_after_r2SCAN": {"cell_angstrom": [10.5, 10.5, 30.0], "elements": "Si O O Si Si Si Si O O Si Si O Si O O O O O O Si O O Si O O O O Si O Si O Si O O O O O O Si O O O Si O Si O Si Si O Si O Si Si O O Si O O O O O O O Si O Si O O O O O O O O O Hf Hf Hf O O O Hf O Hf O Hf O Hf Hf Hf O O O Hf O O Hf Hf O O Hf Hf O O O Hf O O Hf O O Hf O O O O O Hf Hf O O Hf O O Hf O O Hf Hf O O O O O O O O O O O Hf O O O V V O O Ba O O O Ba V V O O O O O Ba Ba O O O O", "tags": "0001100000110101011101100110010111110111010011111000110111100100101010101212122222122221221121121121212111221112112121221122122221112112112111221111111111111111111111", "positions_angstrom": [[0.76, 0.581, 6.058], [4.452, 4.374, 8.224], [8.65, 3.185, 6.947], [4.925, 6.223, 15.844], [9.636, 4.219, 10.751], [4.683, 7.5, 6.757], [5.706, 1.906, 6.15], [0.191, 9.733, 6.765], [2.17, 0.05, 5.405], [8.631, 1.666, 6.358], [8.598, 7.095, 10.794], [4.285, 7.461, 10.624], [9.533, 9.768, 7.907], [2.352, 4.574, 13.068], [4.379, 6.017, 6.144], [3.372, 3.868, 10.848], [1.183, 1.844, 6.983], [3.109, 7.233, 12.87], [8.803, 2.995, 11.42], [9.034, 2.727, 13.09], [5.341, 3.475, 5.886], [5.558, 10.294, 9.828], [6.052, 8.695, 14.335], [3.704, 10.429, 7.66], [3.813, 7.754, 8.113], [3.766, 1.31, 9.873], [9.0, 5.597, 11.325], [9.352, 4.511, 7.551], [2.787, 3.875, 6.247], [2.837, 5.925, 13.808], [4.206, 8.718, 5.767], [2.061, 3.597, 11.81], [10.257, 10.02, 9.332], [7.46, 9.411, 14.329], [5.329, 1.19, 12.178], [5.623, 5.18, 16.822], [7.197, 1.58, 5.608], [8.078, 7.906, 12.029], [3.192, 4.371, 9.316], [2.012, 6.779, 18.737], [8.646, 0.603, 7.6], [4.211, 5.431, 14.561], [1.56, 3.396, 7.194], [2.054, 3.38, 8.74], [3.126, 7.388, 9.498], [1.686, 6.468, 14.814], [0.551, 9.038, 10.363], [4.118, 8.209, 12.049], [1.948, 8.454, 9.805], [7.62, 7.162, 7.906], [9.89, 1.242, 5.365], [4.726, 0.668, 8.69], [4.51, 0.438, 11.069], [9.979, 1.33, 12.952], [8.622, 8.436, 7.903], [0.972, 0.771, 12.7], [7.54, 6.925, 9.524], [3.604, 9.725, 11.706], [10.086, 7.745, 10.448], [9.582, 4.357, 9.147], [0.354, 4.46, 6.916], [0.773, 9.979, 11.688], [4.675, 0.869, 5.431], [4.265, 4.461, 6.6], [7.719, 2.117, 13.771], [3.661, 10.243, 6.035], [2.576, 5.876, 9.387], [8.454, 5.859, 7.322], [0.709, 4.088, 11.108], [5.608, 1.663, 7.767], [9.738, 3.983, 13.708], [6.298, 7.531, 7.019], [2.243, 5.006, 20.513], [6.481, 1.514, 24.432], [5.789, 1.137, 16.804], [5.043, 1.512, 22.907], [6.032, 1.549, 19.085], [10.298, 5.008, 22.902], [6.155, 10.261, 22.62], [8.926, 5.006, 24.371], [3.629, 6.768, 22.427], [10.293, 1.512, 22.904], [8.86, 8.098, 16.337], [5.041, 8.514, 22.912], [3.627, 10.266, 22.424], [7.628, 10.261, 24.004], [8.888, 3.252, 22.419], [3.398, 6.74, 20.325], [7.631, 6.76, 24.005], [7.632, 3.257, 24.002], [5.785, 8.853, 17.085], [8.632, 5.466, 16.394], [3.67, 8.518, 24.384], [0.829, 4.876, 19.035], [7.499, 8.464, 20.524], [8.881, 6.762, 22.42], [3.325, 10.28, 20.339], [8.628, 10.284, 20.289], [1.229, 8.513, 24.432], [10.014, 5.068, 20.722], [2.378, 6.762, 24.009], [8.584, 3.283, 20.247], [6.164, 3.26, 22.611], [10.02, 1.47, 20.709], [4.646, 10.294, 18.756], [3.367, 3.249, 20.304], [0.915, 3.26, 22.612], [6.487, 5.008, 24.432], [0.788, 1.519, 19.04], [4.957, 9.807, 14.92], [7.31, 6.891, 18.482], [2.38, 3.26, 24.006], [4.706, 3.223, 18.788], [1.001, 8.167, 16.916], [0.908, 6.762, 22.618], [4.765, 8.607, 20.778], [0.906, 10.263, 22.618], [8.62, 6.75, 20.37], [2.376, 10.263, 24.008], [8.922, 8.512, 24.375], [1.972, 3.215, 18.752], [5.991, 8.564, 19.139], [3.671, 1.513, 24.381], [3.636, 3.259, 22.423], [5.91, 4.9, 18.881], [6.156, 6.763, 22.621], [1.235, 5.01, 24.432], [10.292, 8.513, 22.904], [5.047, 5.01, 22.908], [0.719, 1.287, 16.807], [7.219, 10.31, 18.784], [9.911, 10.216, 18.729], [8.878, 10.263, 22.418], [4.77, 4.955, 20.719], [4.78, 1.489, 20.74], [6.482, 8.511, 24.435], [9.881, 6.736, 18.688], [7.463, 5.082, 20.324], [1.229, 1.516, 24.433], [2.848, 2.297, 15.408], [0.837, 8.58, 19.075], [2.226, 1.524, 20.565], [3.675, 5.011, 24.377], [8.921, 1.507, 24.377], [8.654, 6.795, 17.313], [2.004, 0.956, 15.729], [1.947, 2.001, 12.192], [1.907, 10.26, 18.856], [9.363, 6.423, 14.007], [1.488, 0.244, 14.152], [5.512, 8.385, 12.817], [1.046, 5.322, 17.002], [8.585, 0.249, 16.253], [4.863, 10.199, 16.658], [1.864, 6.761, 16.639], [9.974, 3.258, 18.813], [5.971, 7.246, 15.109], [4.864, 6.792, 18.968], [2.254, 8.483, 20.558], [3.635, 6.99, 16.506], [5.308, 2.627, 14.334], [7.702, 10.471, 11.933], [7.492, 1.546, 20.548], [7.203, 3.207, 18.669], [10.044, 8.468, 20.712], [3.08, 10.354, 16.556]]}, "run_times": ["melt and quench of 2 cells with the learned potential PET-MAD, 64 runs (166 atoms): 2,913 to 5,235 s each on 4 vCPUs (AMD EPYC, Intel Xeon).", "r²SCAN relaxation, 128 runs (166 atoms): 122 to 1,188 s each on 16 vCPUs (AMD EPYC, Intel Xeon).", "HSE06 single point, 4 runs (166 atoms): 581 to 1,053 s each on 16 vCPUs (AMD EPYC)."]}